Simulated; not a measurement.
{"material": "La2Zn5Pb", "space_group": "Cmcm (63)", "method": "Plane-wave PAW DFT in our DFT code, on a perfect, fully ordered crystal, which may really be disordered, or stable only at another pressure or temperature. The main method, r²SCAN, relaxed it at 0 K within its space group, and searched its primitive cell for a lower electronic or magnetic state. Its Fermi surface is in r²SCAN, PBEsol, LAK (the meta-GGA of Lebeda, Aschebrock and Kümmel), HSE06 and r²SCAN with spin–orbit coupling, all from that structure and any moments, with no further search. Spin–orbit coupling is left out unless it's named. The interpolated bands were cut into sheets at a row of energies, for a thermal mean at 295 K, and Chambers's formula was summed over the electrons' semiclassical orbits on them, without magnetic breakdown. Except in any section on phonons, the scattering isn't calculated. Every state is assumed to have either the same mean free path λ or the same relaxation time, whose size then cancels from the weak-field Hall coefficient. In r²SCAN with spin–orbit coupling the sheets are the program's coarser ones, since the run with the usual ones failed. The Hall tensors for assumed scattering in r²SCAN with spin–orbit coupling, at 295 K, and any bands' parts of them, come instead from further runs, in which our own code summed the weak-field limit of Chambers's formula over the sheets' triangles, with no orbits. Those sheets were cut at the usual accuracy.", "definitions": "The Hall tensor R is that of E = (R B) × J, and is negative for electrons. Its mean is a third of its trace. The Hall density is 1/|eR|, from that mean, and counts the carriers only for a single round pocket. ρλ is the resistivity times an equal path, and its mean is that of the mean conductivity. The Hall mobility is the size of the mean R over the mean resistivity, so in an anisotropic metal it mixes directions. It's left out where the anisotropy is extreme, or puts it above the mobility for every choice of axes. The ballistic conductance is per area of the named plane. x lies along a, y in the plane of a and b, and z at right angles to both.", "tests": "Our tests, as shares of a Hall tensor's largest component (or of 0.5e-10 m³/C, if that is more), for assumed scattering: in the main method, finer meshes and sheets moved about 4,000 metals' tensors at 0 K by a median 0.3%, about one in 100 by over 10%, and the worst by 56%. Our own sum over the triangles stands in for the orbits where the usual sheets failed, where ρλ differs over tenfold between directions, or where the tensors at 0 and 295 K lie very far apart. In PBEsol, VASP with BoltzTraP2 repeated 131 cells of up to 8 atoms within a median 2.5% for equal paths and 5% for equal times, though a tenth were over about 20% off, and the worst 73%. The finer settings moved the mean transverse magnetoresistance at 100 T nm by a median 0.3% of itself and up to 20%, where it's over 0.001%. HSE06's k-mesh is twice as coarse as the others', and neither it nor the phonons' meshes were tested.", "lab_check": "Our Hall coefficients missed their lab check, which was fixed beforehand for equal paths. In 15 nonmagnetic compounds at room temperature, two of them silicides and none an aluminide, the main method's differed from the measured ones by a median 59%, with one sign wrong, and 5 of 14 elements' signs were wrong too. For equal times the compounds' differed by 57%, with no sign wrong. With the phonons' own scattering they differed by 39%, with no sign wrong, in the 14 that gave a value. Most of the measurements are of films or were read off figures, and three doubtful ones were left out. Other studies of three of our worst misses, which we looked for only afterwards, differ from those used by up to tenfold and lie nearer to ours, so these figures may overstate our errors up to twofold.", "doubts": ["Some of these results are doubtful; see the notes after them."], "with_the_phonons'_scattering": "Its phonons weren't calculated, so its stability is unchecked too.", "Hall_coefficient_at_295_K_for_assumed_scattering_1e-10_m3_C": {"r²SCAN": {"equal_mean_free_paths": {"field along a": -6.56, "field along b": 1.03, "field along c": -1.4, "mean": -2.31}, "equal_relaxation_times": {"field along a": -9.03, "field along b": 0.077, "field along c": 6.25, "mean": -0.901}}, "PBEsol": {"equal_mean_free_paths": {"field along a": -4.08, "field along b": 1.68, "field along c": -1.81, "mean": -1.4}, "equal_relaxation_times": {"field along a": -6.35, "field along b": -0.237, "field along c": 5.66, "mean": -0.309}}, "LAK": {"equal_mean_free_paths": {"field along a": -5.86, "field along b": 0.767, "field along c": -0.965, "mean": -2.02}, "equal_relaxation_times": {"field along a": -9.02, "field along b": 0.59, "field along c": 6.3, "mean": -0.708}}, "HSE06": {"equal_mean_free_paths": {"field along a": -6.16, "field along b": 1.81, "field along c": 0.062, "mean": -1.43}, "equal_relaxation_times": {"field along a": -8.23, "field along b": 1.39, "field along c": 6.96, "mean": 0.041}}, "r²SCAN with spin–orbit coupling": {"equal_mean_free_paths": {"field along a": -6.89, "field along b": 0.098, "field along c": -2.03, "mean": -2.94}, "equal_relaxation_times": {"field along a": -6.16, "field along b": -2.06, "field along c": 4.33, "mean": -1.3}}}, "its_mean_for_equal_paths": {"sign": "All 5 methods with a value have it negative, though they share that assumption.", "range_across_methods_1e-10_m3_C": 1.54, "as_percent_of_their_mean_size": 76.0}, "from_that_mean": {"r²SCAN": {"sign": "as of electrons", "Hall_density_1e22_per_cm3": 2.7, "Hall_density_per_atom": 0.593, "Hall_mobility_for_each_nm_of_path_cm2_V_s": 0.855}, "PBEsol": {"sign": "as of electrons", "Hall_density_1e22_per_cm3": 4.45, "Hall_density_per_atom": 0.976, "Hall_mobility_for_each_nm_of_path_cm2_V_s": 0.533}, "LAK": {"sign": "as of electrons", "Hall_density_1e22_per_cm3": 3.09, "Hall_density_per_atom": 0.679, "Hall_mobility_for_each_nm_of_path_cm2_V_s": 0.737}, "HSE06": {"sign": "as of electrons", "Hall_density_1e22_per_cm3": 4.37, "Hall_density_per_atom": 0.959, "Hall_mobility_for_each_nm_of_path_cm2_V_s": 0.529}, "r²SCAN with spin–orbit coupling": {"sign": "as of electrons", "Hall_density_1e22_per_cm3": 2.12, "Hall_density_per_atom": 0.466, "Hall_mobility_for_each_nm_of_path_cm2_V_s": 1.07}}, "by_band_in_r²SCAN_for_equal_paths": {"about": "The bands near the Fermi level, upwards in energy, but for those with next to no part. Two that a screw axis sticks together on a face of the zone count as one.", "bands": [{"percent_of_the_conductivity": 0.0, "part_of_the_mean_Hall_coefficient_1e-10_m3_C": 0.021}, {"percent_of_the_conductivity": 53.1, "part_of_the_mean_Hall_coefficient_1e-10_m3_C": 0.06}, {"percent_of_the_conductivity": 46.9, "part_of_the_mean_Hall_coefficient_1e-10_m3_C": -2.39}]}, "magnetoresistance": {"about": "The rise of the resistivity in a field, in % and to no finer than 0.001, for equal paths. It depends only on the field times the path. A mean is over fields and currents along x, y and z. These values have no lab check.", "transverse_mean": {"r²SCAN": {"100 T nm": 2.7, "1000 T nm": 71.0}, "PBEsol": {"100 T nm": 3.2, "1000 T nm": 78.0}, "LAK": {"100 T nm": 2.5, "1000 T nm": 69.0}, "HSE06": {"100 T nm": 2.6, "1000 T nm": 70.0}, "r²SCAN with spin–orbit coupling": {"100 T nm": 3.4, "1000 T nm": 84.0}}, "longitudinal_mean": {"r²SCAN": {"100 T nm": 1.5, "1000 T nm": 36.0}, "PBEsol": {"100 T nm": 1.6, "1000 T nm": 31.0}, "LAK": {"100 T nm": 1.6, "1000 T nm": 37.0}, "HSE06": {"100 T nm": 1.5, "1000 T nm": 36.0}, "r²SCAN with spin–orbit coupling": {"100 T nm": 1.5, "1000 T nm": 33.0}}, "in_r²SCAN_at_100_T_nm": {"field along x": {"current along x": 0.32, "current along y": 4.0, "current along z": 2.1}, "field along y": {"current along x": 1.3, "current along y": 2.6, "current along z": 4.2}, "field along z": {"current along x": 0.77, "current along y": 3.9, "current along z": 1.6}}}, "Fermi_surface": {"r²SCAN": {"rho_lambda_1e-16_ohm_m2": {"along a": 16.5, "along b": 52.3, "along c": 32.0, "mean": 27.0}, "mean_speed_1e5_m_s": 4.26, "ballistic_conductance_1e15_S_m2": {"(001)": 0.247, "(100)": 0.378, "(010)": 0.186, "(110)": 0.369, "(101)": 0.358, "(011)": 0.236, "(111)": 0.35}}, "PBEsol": {"rho_lambda_1e-16_ohm_m2": {"along a": 18.9, "along b": 39.4, "along c": 28.0, "mean": 26.3}, "mean_speed_1e5_m_s": 3.83, "ballistic_conductance_1e15_S_m2": {"(001)": 0.272, "(100)": 0.348, "(010)": 0.221, "(110)": 0.343, "(101)": 0.336, "(011)": 0.264, "(111)": 0.331}}, "LAK": {"rho_lambda_1e-16_ohm_m2": {"along a": 16.5, "along b": 57.4, "along c": 31.6, "mean": 27.4}, "mean_speed_1e5_m_s": 4.33, "ballistic_conductance_1e15_S_m2": {"(001)": 0.249, "(100)": 0.378, "(010)": 0.176, "(110)": 0.368, "(101)": 0.356, "(011)": 0.235, "(111)": 0.348}}, "HSE06": {"rho_lambda_1e-16_ohm_m2": {"along a": 17.1, "along b": 54.8, "along c": 29.1, "mean": 27.0}, "mean_speed_1e5_m_s": 4.89, "ballistic_conductance_1e15_S_m2": {"(001)": 0.263, "(100)": 0.372, "(010)": 0.182, "(110)": 0.363, "(101)": 0.353, "(011)": 0.248, "(111)": 0.345}}, "r²SCAN with spin–orbit coupling": {"rho_lambda_1e-16_ohm_m2": {"along a": 16.3, "along b": 54.9, "along c": 33.8, "mean": 27.5}, "mean_speed_1e5_m_s": 4.0, "ballistic_conductance_1e15_S_m2": {"(001)": 0.235, "(100)": 0.38, "(010)": 0.178, "(110)": 0.37, "(101)": 0.357, "(011)": 0.227, "(111)": 0.349}}}, "at_0_K": {"Hall_coefficient_1e-10_m3_C": {"r²SCAN": {"equal_mean_free_paths": {"field along a": -6.53, "field along b": 1.75, "field along c": 0.793, "mean": -1.33}, "equal_relaxation_times": {"field along a": -9.17, "field along b": 0.011, "field along c": 6.14, "mean": -1.01}}}, "largest_change_of_a_component_with_finer_meshes_and_sheets_in_r²SCAN": {"equal_mean_free_paths": {"1e-10_m3_C": 0.044, "percent_of_the_largest_component": 0.7}, "equal_relaxation_times": {"1e-10_m3_C": 0.082, "percent_of_the_largest_component": 0.9}}}, "copper_calculated_likewise": {"Hall_coefficient_at_295_K_1e-10_m3_C": {"with_the_phonons'_scattering": {"r²SCAN": -0.399, "PBEsol": -0.389, "RPBE": -0.477}, "equal_mean_free_paths": {"r²SCAN": -0.357, "PBEsol": -0.358, "LAK": -0.35, "HSE06": -0.375}, "equal_relaxation_times": {"r²SCAN": -0.452, "PBEsol": -0.453, "LAK": -0.444, "HSE06": -0.472}}, "transverse_magnetoresistance_at_100_T_nm_percent": {"r²SCAN": 0.027, "PBEsol": 0.027, "LAK": 0.027, "HSE06": 0.028}}, "structure_in_r²SCAN": {"conventional_cell": {"lengths_A": [4.5435, 16.8643, 9.1664], "angles_deg": [90.0, 90.0, 90.0]}, "primitive_vectors_A": [[2.2718, -8.4321, 0.0], [2.2718, 8.4321, 0.0], [0.0, 0.0, 9.1664]], "fractional_sites": [["La", 0.0, 0.0, 0.0], ["La", 0.0, 0.0, 0.5], ["La", 0.7931, 0.2069, 0.25], ["La", 0.2069, 0.7931, 0.75], ["Zn", 0.6065, 0.3935, 0.25], ["Zn", 0.3935, 0.6065, 0.75], ["Zn", 0.8151, 0.1849, 0.6102], ["Zn", 0.1849, 0.8151, 0.1102], ["Zn", 0.8151, 0.1849, 0.8898], ["Zn", 0.1849, 0.8151, 0.3898], ["Zn", 0.6593, 0.3407, 0.511], ["Zn", 0.3407, 0.6593, 0.011], ["Zn", 0.6593, 0.3407, 0.989], ["Zn", 0.3407, 0.6593, 0.489], ["Pb", 0.444, 0.556, 0.25], ["Pb", 0.556, 0.444, 0.75]]}, "notes_on_the_results": {"doubts": ["In HSE06 the program warned of a possible lower state, with a gap or unpaired spins, though true metals can get that warning too. None was searched for.", "For a field along at least one axis, the Hall coefficient's sign depends on the scattering.", "In r²SCAN its ρλ differs 3.2-fold between directions, so a polycrystal's Hall coefficient can lie far from this mean."]}, "run_times": ["r²SCAN relaxation of the crystal, with a search for lower electronic states, in our DFT code (16 atoms): 558 s on 32 vCPUs (Intel Xeon).", "r²SCAN Fermi sheets at 295 K, with their orbits in a magnetic field, in our DFT code (16 atoms): 824 s on 16 vCPUs (Intel Xeon).", "r²SCAN Fermi sheets at 0 K, with their orbits in a magnetic field, in our DFT code, 2 runs (16 atoms): 50 to 407 s each on 16 vCPUs (AMD EPYC, Intel Xeon).", "PBEsol Fermi sheets at 295 K, with their orbits in a magnetic field, in our DFT code (16 atoms): 675 s on 16 vCPUs (Intel Xeon).", "LAK Fermi sheets at 295 K, with their orbits in a magnetic field, in our DFT code (16 atoms): 271 s on 16 vCPUs (AMD EPYC).", "HSE06 Fermi sheets at 295 K, with their orbits in a magnetic field, in our DFT code (16 atoms): 503 s on 16 vCPUs (Intel Xeon).", "r²SCAN with spin–orbit coupling Fermi sheets at 295 K, with their orbits in a magnetic field, in our DFT code, in which at least one calculation stopped for want of memory: 870 s on 16 vCPUs (Intel Xeon).", "r²SCAN with spin–orbit coupling Fermi sheets at 295 K, with their orbits in a magnetic field, in our DFT code (16 atoms): 264 s on 16 vCPUs (AMD EPYC).", "r²SCAN with spin–orbit coupling Fermi sheets at 295 K, for the sum over their triangles, in our DFT code, in which at least one calculation stopped for want of memory: 242 s on 16 vCPUs (AMD EPYC).", "r²SCAN with spin–orbit coupling Fermi sheets at 295 K, for the sum over their triangles, in our DFT code (16 atoms): 874 s on 32 vCPUs (AMD EPYC)."]}